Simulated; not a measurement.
{"formula": "MnH2CPO6", "space_group": "C2/m", "property": "vacancy", "of": {"defect": "P vacancy", "charge": 0}, "method": {"name": "r²SCAN+U (U = 1.7 eV on Mn) supercell, relaxed in a fixed cell", "program": "dft", "known_error": ""}, "notes": ["It is in an antiferromagnetic supercell of 88 atoms that repeats every 10.4 Å.", "No start put an electron or a hole on a chosen atom, so a lower state in which one is trapped may have been missed.", "In the compound the chemical potential of P is at most its element's, and wherever it is lower, the vacancy costs less by as much.", "Only the neutral defect was calculated, though in a crystal with a gap a charged one may cost less.", "The remaining notes are on the crystal's structure and ground state.", "In our tests on oxides of divalent Mn or Ni, the gap in r²SCAN with a U was mostly too narrow, by up to 1.8 eV.", "r²SCAN+U can choose the wrong magnetic order, or give one to a crystal that really has none."], "structure": {"cell": {"a": 5.999, "b": 15.053, "c": 5.517, "beta": 111.87}, "sites": [["Mn", "4g", 0, 0.1922, 0], ["H", "8j", 0.2213, 0.4049, 0.3228], ["C", "4i", 0.103, 0, 0.9478], ["P", "4h", 0, 0.329, 0.5], ["O", "8j", 0.1114, 0.2758, 0.7503], ["O", "8j", 0.1787, 0.0744, 0.9106], ["O", "8j", 0.2084, 0.39, 0.4926]], "relaxed_in": "r²SCAN+U (U = 1.7 eV on Mn)", "starting_structure": "a measured one from the Crystallography Open Database"}, "values": {"formation_energy_with_its_atom_put_in_its_element_eV": 9.41, "the_same_with_no_atom_moved_eV": 15.98, "element_as": "black P (space group Cmce; measured enthalpies usually start from red P or else from white P, which lies higher)", "change_of_net_moment_muB": 1.0}, "ground_state": {"method": "r²SCAN+U", "program": "dft", "energy_above_hull_meV_per_atom": 25, "magnetic_order": "antiferromagnetic"}, "notes_on_the_results": {"notes": ["Relaxing moves the nearest atoms: 4 O by 0.02 to 0.26 Å outwards. That counts only the distance from the site, and the whole move is up to 1.13 Å. The distances that shorten by 0.4 Å or more, to under 3.6 Å, are 1 O–O from 2.53 to 1.21 Å, 2 H–O from 2.71 to 0.98 Å, 2 H–Mn from 3.66 to 2.47 Å, 1 H–Mn from 4.28 to 2.58 Å, 1 H–Mn from 4.28 to 2.90 Å, 1 H–O from 3.31 to 1.80 Å and 25 more, which may include new bonds. Further out, 2 H move by 1.8 to 2.7 Å.", "The crystal's gap in r²SCAN+U is 3.31 eV, and the vacancy leaves 1.0 electrons in it, about 0.3 eV above the valence band, and 1.0 electrons in it, about 0.6 eV above the valence band, and 1.0 empty states in it, about 1.1 eV above the valence band, and 2.0 empty states in it, about 2.2 eV above the valence band. Further empty levels lie down to about 0.3 eV under the conduction band.", "A learned potential (PET-OMat) gave DFT its first guess. It also pushed the atoms around this vacancy to look for other minima, and the lowest that it reached in that way led DFT to the form that counts. Such a search can miss a still lower one. Eight further starting structures for DFT had a new bond or two between the vacancy's anions, or one anion moved into the empty site. Those gave no clearly lower form. Also relaxed: the same site from a starting structure with bonded anions, 0.99 eV higher (its largest move is H's 3.29 Å, its shortest new contact is O–O at 1.23 Å and its highest filled level lies about 0.5 eV above the valence band); the same site from a starting structure with bonded anions, 1.15 eV higher (its largest move is H's 1.94 Å, its shortest new contact is H–O at 0.96 Å and its highest filled level lies about 0.5 eV above the valence band); the same site from a starting structure with an anion in the empty site, 1.30 eV higher (its largest move is H's 2.68 Å and its shortest new contact is H–O at 0.97 Å); the same site from a starting structure with bonded anions, 2.04 eV higher; the same site from a starting structure with bonded anions, 2.17 eV higher; the same site from a starting structure with bonded anions, 2.23 eV higher; the same site from the undistorted crystal, 2.24 eV higher; the same site from a starting structure with bonded anions, 2.94 eV higher; the same site from a starting structure with an anion in the empty site, 3.56 eV higher."]}, "run_times": {"this_property": ["The learned potential PET-OMat, relaxations of a supercell with a vacancy (87 atoms, 1 defect position): 3.7 min on 16 vCPUs (Intel Xeon).", "r²SCAN+U relaxation in a fixed cell, 11 runs (8 k-points, spin-polarised): from 64 s (87 atoms, 10 steps) to 11 min (87 atoms, 36 steps) on 16 vCPUs, summing to 32 min.", "r²SCAN+U single point, 7 runs (spin-polarised): from 7 s (44 atoms, 16 k-points) to 50 s (87 atoms, 24 k-points) on 16 vCPUs, summing to 3.3 min.", "Together these used 10 vCPU-hours.", "Its runs, timed or not, include those on the perfect crystal, but not any shared ones behind its element's energy."]}}